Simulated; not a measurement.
{"formula": "MnSe", "space_group": "F-43m", "property": "lattice thermal conductivity", "of": {"temperature_K": 600}, "method": {"name": "the phonons' Boltzmann equation with three-phonon, four-phonon and isotope scattering but none by spins, and wave-like tunnelling between branches, on forces from r²SCAN", "program": "The DFT code, phono3py 4.13 and FourPhonon 1.3, with our own scripts for the force constants", "known_error": "In our tests near 300 K, some in PBEsol, crystals that were too anharmonic for this method or had imaginary modes came out at 0.3 to 4 times the measured value."}, "notes": ["Wavevectors q are in the reciprocal axes of the conventional cell.", "The remaining notes are on the crystal's structure and ground state.", "r²SCAN can choose the wrong magnetic order, or give one to a crystal that really has none."], "caution": "Some of these results are doubtful; see the notes after them.", "structure": {"cell": {"a": 5.841}, "sites": [["Mn", "4a", 0, 0, 0], ["Se", "4c", 0.25, 0.25, 0.25]], "relaxed_in": "r²SCAN", "starting_structure": "a measured one from the Crystallography Open Database"}, "values": {"conductivity_W_per_m_K": null}, "ground_state": {"method": "r²SCAN", "program": "dft", "energy_above_hull_meV_per_atom": 0, "magnetic_order": "antiferromagnetic"}, "notes_on_the_results": {"notes": ["The conductivity isn't settled, since in displacements as large as thermal motion's at 600 K the cubic forces are 34.3% of the harmonic ones, and we trust force constants of the lattice at rest only up to 30%. Its phonons' widths are on average 4.9% of their frequencies. The fitted force constants give no imaginary phonon.", "The solution itself came to 4.77 W/(m K), as a mean over directions. That and the figures below may be far off, and count as no values. In our tests, crystals that were too anharmonic mostly came out at 0.4 to 0.9 times their measured conductivities, but CuI at 4 times. The force constants were fitted to the forces in 54 randomly displaced supercells, with Born charges found by perturbation theory with PBEsol+U, on the crystal as relaxed in that, with a U of 3.9 eV on Mn.", "The forces are those of the antiferromagnetic state that was calculated, at 0 K. Its spins then have less symmetry than the crystal, so the fit averages the force constants over their domains, and misses the harmonic forces by 3.9%. Heat that the spins carry is left out, and so is their scattering of phonons. That scattering would lower the lattice's part, above all where the spins are disordered. In our test at 300 K, MnF₂, MnO and MnTe, and NiO and Fe₂O₃ with a U, came out at 0.7 to 1.4 times their measured conductivities, but Cr₂O₃ at 3.4 times.", "The heat capacity is 1.64 MJ/(m³ K). In displacements as large as classical thermal motion's, the cubic forces are 34% of the harmonic ones. The strongest bonds set that figure, which says little of a loosely held atom. Over all the modes, most of which carry little heat, the phonons' widths are on average 4.9% of their frequencies, and would be 2.0% without four-phonon scattering. Four-phonon collisions make 45% of the scattering of those that carry the heat.", "Half of the heat is carried by phonons below 36 cm⁻¹, and nine tenths below 79, in a spectrum that reaches 253 and whose widest gap runs from 171 to 194. Half is carried by free paths of over 66 nm, in modes that hold 0.90% of the heat capacity. Half is carried by phonons that are faster than 2.0 km/s, and half by those that live longer than 29 ps. These medians follow whichever modes still carry the heat, so more scattering can raise them.", "By frequency, in steps of 20 cm⁻¹ from zero, the shares of the heat are 13, 45, 22, 10, 3 and 2%, with 5% above 120. By branch, counted from the lowest at each wavevector, they are 25, 30, 44, 1, 0 and 1%.", "These are the 8 modes with the largest shares of the heat on this mesh of 9,261 wavevectors, each with its number of equivalent wavevectors, its frequency, speed and lifetime, and their joint share: branch 3 at q = (1/21, 1/21, 1/21), ×8, 21 cm⁻¹, 4.3 km/s, 190 ps, 9.8%; branch 3 at q = (1/7, 1/21, 1/21), ×24, 36 cm⁻¹, 4.0 km/s, 46 ps, 4.5%; branch 3 at q = (2/21, 2/21, 0), ×12, 31 cm⁻¹, 4.0 km/s, 80 ps, 4.1%; branch 3 at q = (2/21, 0, 0), ×6, 20 cm⁻¹, 3.8 km/s, 130 ps, 3.7%; branch 2 at q = (1/7, 1/7, 1/21), ×24, 24 cm⁻¹, 2.3 km/s, 67 ps, 2.0%; branch 3 at q = (4/21, 2/21, 0), ×24, 47 cm⁻¹, 3.9 km/s, 24 ps, 1.9%; branch 1 at q = (1/7, 1/21, 1/21), ×24, 17 cm⁻¹, 1.9 km/s, 89 ps, 1.9%; branch 3 at q = (1/7, 1/7, 1/21), ×24, 48 cm⁻¹, 4.0 km/s, 20 ps, 1.7%. The modes nearest Γ also stand for the longer waves that the mesh misses, so their shares, and those of the lowest frequencies, depend on the mesh. The four-phonon rates are sampled at random, so the lifetime and share of a mode that is scattered mostly that way can be far off.", "It would be 100% higher without four-phonon scattering, 1% higher with one isotope of each element, and the same by relaxation times. The rise without four-phonon scattering is more than those collisions' share suggests, partly since it rests on modes with little other scattering, which are sampled coarsely. Tunnelling between modes gives 3% of it, or 0.13 W/(m K), which is left out of the shares of the heat above. Our own correction for the longest sound waves, which phono3py's mesh samples poorly, gives 10% of the conductivity. In grains of 100 nm, whose walls scatter every phonon, it is 2.77 W/(m K), or 58% as much. Of the heat in those grains, tunnelling aside, half is carried below 47 cm⁻¹ and nine tenths below 106, and the lowest three branches carry 97%. Tunnelling isn't calculated again for the mean values without four-phonon scattering, with one isotope of each element and in grains, but is held at 0.13 W/(m K).", "By the fitted force constants, the lowest optical mode at Γ is 214 cm⁻¹, with 59% of its kinetic energy on Mn and 41% on Se; and the lowest mode of the waves that double the cell, at L, is 46 cm⁻¹, moving the atoms mostly across the wavevector, with 57% of its kinetic energy on Se and 43% on Mn.", "At 600 K its phonons are strongly damped. Heat then also shifts their frequencies, which is left out, and can change the value by a third or more.", "A separate calculation of its harmonic spectrum, by frozen waves, found no imaginary mode at its own wavevectors.", "The remaining notes are on the crystal's structure and ground state.", "In its magnetic order, a distortion strains the crystal by up to 0.4%, which is averaged out in the structure that is given.", "Without a U, the gap in r²SCAN of a compound with moments on an open d shell can be several times too narrow."]}, "run_times": {"this_property": ["Drawing of randomly displaced supercells: 1 s on 4 vCPUs (AMD EPYC).", "r²SCAN single point, 56 runs (spin-polarised): from 17 s (24 atoms, 12 k-points) to 72 s (40 atoms, 16 k-points) on 16 vCPUs (AMD EPYC), summing to 32 min.", "r²SCAN single point, 2 runs (24 atoms, 9 k-points, spin-polarised): 44 to 48 s each on 4 vCPUs (AMD EPYC).", "PBEsol+U single point, 2 runs (8 atoms, spin-polarised): 8 s (75 k-points) and 14 s (200 k-points) on 4 vCPUs (AMD EPYC).", "PBEsol+U relaxation (8 atoms, 75 k-points, spin-polarised, 5 steps): 14 s on 4 vCPUs (AMD EPYC).", "PBEsol+U single point with band energies, 2 runs (8 atoms, 200 k-points, spin-polarised): 14 s (bands at 3 k-points) and 29 s (bands at 49 k-points) on 4 vCPUs (AMD EPYC).", "PBEsol+U DFPT permittivity and Born charges with their ground state (8 atoms, 75 k-points, 192-point k-mesh for the field's response in a reduced basis, spin-polarised): 2.4 min on 16 vCPUs (AMD EPYC).", "phono3py and FourPhonon, phonon Boltzmann transport with three-phonon scattering and randomly sampled four-phonon processes, after a fit of force constants to given forces (2 atoms, 9,261 three-phonon q-points): 1.8 min on 16 vCPUs (AMD EPYC).", "Together these used 9.9 vCPU-hours."]}}